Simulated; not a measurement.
{"formula": "MgTiCu4", "space_group": "P4/mmm", "property": "orbital make-up of the electronic states", "method": {"name": "r²SCAN, with Löwdin's projections of the states", "program": "our DFT code", "known_error": "In our tests on 61 crystals, our DFT code and VASP agreed within 0.05 eV on a centre and 1 point on a share nine times in ten, but another choice of orbitals often changes a share by 10 to 60% of itself, and typically moves a centre by 0.1 eV, or by 0.3 for an early metal's d and 0.7 for a metal's p."}, "notes": ["Our DFT code projects the states on free atoms' orbitals, made orthogonal by Löwdin's method, and our own script averages over energy, so counts and shares are approximate.", "A shell's centre is the mean energy of the middle 80% of its filled states, over all its element's atoms, and its marks are the means around their 10% and 90% points. Its count includes its share of the bonds, so a formally empty shell has one too.", "Energies are from the Fermi level, and states are counted down to −12 eV, or −17 for Ti 3d. A shell may have gaps between its marks, so its centre is a mean and needn't be a level. Weight in a distant band can pull a mark far out, and the centre too.", "Densities of states are of both spins, and are converged to about 5%, except beside narrow peaks and in dips. Those at the Fermi level are averaged over about 0.1 eV, so beside a steep edge they take in its tail.", "The remaining notes are on the crystal's structure and ground state.", "r²SCAN can give a metal moments that are too large, or that the real one lacks, and can choose the wrong order."], "caution": "Some of these results are doubtful; see the notes after them.", "structure": {"cell": {"a": 3.091, "c": 8.484}, "sites": [["Mg", "1a", 0, 0, 0], ["Ti", "1d", 0.5, 0.5, 0.5], ["Cu", "2g", 0, 0, 0.3314], ["Cu", "2h", 0.5, 0.5, 0.1846]], "relaxed_in": "r²SCAN", "starting_structure": "a calculated one from the Alexandria database"}, "values": {"filled_shells": {"Ti 3d": {"electrons_per_atom": 3.0, "centre_eV": -1.95, "lower_mark_eV": -4.6, "upper_mark_eV": -0.2}, "Cu 3d": {"electrons_per_atom": 9.7, "centre_eV": -3.24, "lower_mark_eV": -4.3, "upper_mark_eV": -2.3}}, "states_at_the_fermi_level_per_eV_per_atom": 0.44, "mean_states_per_eV_per_atom_in_ranges_from_the_fermi_level": {"−1.5 to 0 eV": 0.47, "−0.3 to 0 eV": 0.51, "0 to 0.3 eV": 0.41, "0 to 1.5 eV": 0.51}, "shares_at_the_fermi_level_percent": {"Ti 3d": 46, "Cu 3d": 12, "the rest": 42}, "states_at_the_fermi_level_per_eV_per_atom_of_its_element": {"Ti 3d": 1.2, "Cu 3d": 0.081}}, "ground_state": {"method": "r²SCAN", "program": "our DFT code", "energy_above_hull_meV_per_atom": 72, "magnetic_order": "antiferromagnetic", "kind_of_order_is_decided_in_this_method": false}, "notes_on_the_results": {"notes": ["Within 1.5 eV of the Fermi level the density of states, per eV and atom and averaged over about 0.1 eV, is highest (0.75) at the upper end of that range. Within 1.5 eV of the Fermi level it is lowest (0.36) at −1.15 eV.", "The rest of the states lies in shells that aren't named, such as most elements' outer s, or in no orbital, as between the atoms. At the Fermi level it is so large that the named shells are a poor description. Most metals' empty p shells aren't projected on, so their neighbours' counts and shares take in part of that weight.", "The remaining notes are on the crystal's structure and ground state.", "The magnetic order is undecided, since the lowest states are too close to rank with confidence."]}, "run_times": {"this_property": ["Our DFT code, r²SCAN single point with density of states (12 atoms, 363 k-points, 1,764-point k-mesh for the density of states, spin-polarised): 46 s on 16 vCPUs (AMD EPYC)."]}}